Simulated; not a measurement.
{"formula": "YSnTe3", "space_group": "C2/m", "property": "lattice thermal conductivity", "of": {"temperature_K": 300}, "method": {"name": "harmonic phonons by finite displacements in r²SCAN+rVV10", "program": "Our DFT code for the forces and phonopy 4.13 for the interpolation, with our own scripts for the force constants and sums", "known_error": "In our tests of r²SCAN, 11 of 136 crystals with a measured structure had an imaginary mode, and in 7 crystals whose lowest mode was at 20i to 73i cm⁻¹, VASP's lay within 9 cm⁻¹ of it."}, "notes": ["The electrons are smeared by 0.15 eV, which weakens any anomaly that comes from the Fermi surface.", "In a metal an imaginary mode can depend on the functional: in our test on a compound without moments, one of about 70i cm⁻¹ in r²SCAN was a real 75 in PBEsol.", "The k-points can move a metal's low modes far: in our tests a denser mesh raised one by half in one metal, and made a large imaginary one real in another.", "Wavevectors q are in the reciprocal axes of the conventional cell.", "The values leave out spin–orbit coupling."], "caution": "The crystal's structure or ground state is in some doubt; see the notes after the results.", "values": {"conductivity_W_per_m_K": null}, "structure": {"cell": {"a": 18.605, "b": 4.51, "c": 8.158, "beta": 104.19}, "sites": [["Y", "4i", 0.2191, 0, 0.2472], ["Sn", "4i", 0.4528, 0, 0.3042], ["Te", "4i", 0.0354, 0, 0.1743], ["Te", "4i", 0.1692, 0, 0.5793], ["Te", "4i", 0.3333, 0, 0.009]], "relaxed_in": "r²SCAN+rVV10", "starting_structure": "a calculated one from the Alexandria database"}, "ground_state": {"method": "r²SCAN+rVV10", "program": "our DFT code", "energy_above_hull_meV_per_atom": 71, "magnetic_order": "none"}, "notes_on_the_results": {"notes": ["No conductivity was calculated, since the Boltzmann equation needs every phonon to be real.", "There are imaginary modes at 1 of the 6 wavevectors that were calculated. The lowest calculated mode is 7i cm⁻¹ at q = (0, 0, 1/2). It has 48% of its kinetic energy on Te and 45% on Sn, and moves the atoms mostly along b. Sn moves furthest. So the crystal, as calculated, would probably distort at 0 K, unless zero-point motion prevents it. Heat can make such a structure stable, which harmonic phonons can't show.", "The remaining notes are on the crystal's structure and ground state.", "The ground state's bands, in r²SCAN+rVV10, touch or overlap only slightly, and that functional can close a real gap."]}, "run_times": {"this_property": ["Our DFT code, r²SCAN+rVV10 single point, 104 runs: from 17 s (10 atoms, 192 k-points) to 3.9 min (20 atoms, 240 k-points) on 16 vCPUs, summing to 2.4 h.", "phonopy, phonon spectrum and thermal properties from given force constants (10 atoms): 2 s on 4 vCPUs (AMD EPYC).", "phonopy, phonon density of states from given force constants (10 atoms): 1 s on 4 vCPUs (AMD EPYC).", "Together these used 38 vCPU-hours."]}}